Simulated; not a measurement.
{"formula": "AgCo2Te4", "space_group": "Fd-3m", "property": "Bader charges", "method": {"name": "r²SCAN, with Bader's analysis of the density", "program": "our DFT code", "known_error": "In our tests on over 100 crystals, our DFT code's and VASP's mean charges of an element differed by 0.01 e in the median, and by about 0.3 e at most, in perchlorates, where our DFT code's match a calculation with all the electrons."}, "notes": ["A Bader charge is not an oxidation state: in a salt it's usually smaller, and in an alloy it also counts how the atoms share the space.", "Our own script averages the atoms' charges, and gives any maximum of the density on a bond between two like atoms of a non-metal or metalloid to those atoms.", "Electrons between the atoms, as in an electride, count as an atom's unless the density has a maximum there.", "The values leave out spin–orbit coupling.", "The remaining notes are on the crystal's structure and ground state.", "r²SCAN puts the magnetic metals Cr, Fe and Co too low in energy beside many of their compounds, so this crystal's energy above the hull may be too high."], "structure": {"origin_choice": 2, "cell": {"a": 10.962}, "sites": [["Ag", "8a", 0.125, 0.125, 0.125], ["Co", "16d", 0.5, 0.5, 0.5], ["Te", "32e", 0.267, 0.267, 0.267]], "relaxed_in": "r²SCAN", "starting_structure": "a calculated one, made by putting other elements into a structure from the Materials Project or the Crystallography Open Database and relaxing it with the learned potential PET-OMat"}, "values": {"mean_charges_e": {"Ag": 0.05, "Co": 0.18, "Te": -0.1}, "mean_basin_volumes_Å3": {"Ag": 24.1, "Co": 12.4, "Te": 28.9}}, "ground_state": {"method": "r²SCAN", "program": "our DFT code", "energy_above_hull_meV_per_atom": 10, "magnetic_order": "none"}, "run_times": {"this_property": ["Our DFT code, r²SCAN single point with Bader charges (14 atoms, 7×7×7 k-mesh): 39 s on 4 vCPUs (AMD EPYC)."]}}